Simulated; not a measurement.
{"formula": "MgCoRuO6", "space_group": "P-31c", "property": "magnetic moments under pressure", "method": {"name": "r²SCAN+U (U = 2.3 eV on Co), from cells of slightly less and more volume with the shape and atoms relaxed, at 0 K", "program": "dft", "known_error": "In our tests of r²SCAN on three strongly magnetic metals, the net moment's fall with pressure was within 12% of the measured one in two of them, but three times too small in YFe₂, and in 29 crystals whose d ln m/d ln V was 1 or more, another meta-GGA found no magnetic order in half, and typically differed by a factor of two in the rest."}, "notes": ["The remaining notes are on the crystal's structure and ground state.", "r²SCAN+U can choose the wrong magnetic order, or give one to a crystal that really has none."], "caution": "The crystal's structure or ground state is in some doubt; see the notes after the results.", "values": {"log_moment_slope_with_log_volume": -0.59, "hydrostatic_bulk_modulus_GPa": 132}, "structure": {"cell": {"a": 4.884, "c": 8.828}, "sites": [["Mg", "2b", 0, 0, 0], ["Co", "2c", "1/3", "2/3", 0.25], ["Ru", "2d", "2/3", "1/3", 0.25], ["O", "12i", 0.0017, 0.3569, 0.1339]], "relaxed_in": "r²SCAN+U (U = 2.3 eV on Co)", "starting_structure": "a calculated one from the Alexandria database"}, "ground_state": {"method": "r²SCAN+U", "program": "dft", "energy_above_hull_meV_per_atom": 122, "magnetic_order": "ferromagnetic"}, "notes_on_the_results": {"notes": ["With 2% less and more volume (steps of 0.02 in ln V), and the shape and atoms relaxed, in the same magnetic order, the pressure changes by +2.77 and −2.50 GPa, which is a bulk modulus of 132 GPa. Each 1% of volume changes a by 0.18% and c by 0.64%.", "The integral of the spin density's size, which is 0.14 μB per atom, changes by +1.34% when squeezed and by −1.04% when stretched, so d ln m/d ln V is −0.59. The net moment doesn't change.", "The remaining notes are on the crystal's structure and ground state.", "The Ru ions lie on a symmetry axis and, by a rough count from the net moment, may have their d level partly filled. Uniform strains that split it led to no clearly lower state, but no run started from a Jahn–Teller distortion that alternates from ion to ion. So r²SCAN+U could have missed a gap that needs such a distortion, or an order of the orbitals or charges.", "The crystal comes out as a metal with its U, which suits insulators: a U favours moments, and an order of charges or orbitals that would open a gap can be missed.", "The ground state leaves out spin–orbit coupling, which is strong on Ru, and can change or remove the moments, and with them the order and any gap."]}, "run_times": {"this_property": ["r²SCAN+U relaxation in a fixed cell, 5 runs (18 atoms, 600 k-points, spin-polarised): from 26 s (2 steps) to 43 s (4 steps) on 16 vCPUs (AMD EPYC), summing to 2.8 min."]}}